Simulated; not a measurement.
{"material": "amorphous Ge₂₄Se₅₀Te₂₆", "nominal_atomic_percent": {"Ge": 24.0, "Se": 50.0, "Te": 26.0}, "how_its_cells_were_made": "A learned potential (a NEP) cooled 6 melts of about 100 atoms (starting temperature 1200 K) at 0.7 K/ps, under 0.3 GPa, and another, PET-MAD, annealed them. VASP, in r²SCAN+rVV10 without spin, then relaxed each glass's atoms and volume at 0 K. The melts were cooled under a load, which was chosen to bring six trial glasses near their measured densities. So fast a quench leaves more disorder than a real glass has, and the composition may really crystallise or unmix.", "cell": "Number 3 of 6. One cell's values scatter about the glass's.", "atoms_in_the_cell": {"Ge": 24, "Se": 50, "Te": 26}, "structure": {"method": "A learned potential's quench, last relaxed in r²SCAN+rVV10 by our DFT code.", "cubic_cell_side_angstrom": 14.781, "positions_angstrom": {"Ge": [[9.35, 8.99, 4.59], [13.21, 2.68, 2.98], [8.31, 6.57, 7.07], [10.98, 14.76, 1.14], [5.36, 11.94, 9.97], [13.01, 0.58, 12.97], [0.46, 2.07, 14.48], [6.63, 2.44, 13.01], [2.36, 7.08, 0.43], [7.78, 10.02, 11.66], [3.26, 4.07, 13.24], [0.86, 5.61, 8.33], [7.78, 1.45, 0.92], [5.07, 10.94, 13.54], [8.14, 2.56, 9.7], [3.56, 7.23, 6.85], [4.21, 11.37, 2.21], [3.73, 0.27, 8.4], [11.91, 14.53, 4.61], [9.74, 13.71, 6.69], [1.91, 12.03, 8.96], [13.46, 12.39, 11.04], [6.43, 7.27, 5.68], [11.15, 10.05, 12.32]], "Se": [[4.59, 5.85, 5.18], [13.65, 14.74, 10.78], [0.59, 3.03, 1.88], [9.58, 8.49, 11.4], [3.13, 6.09, 8.9], [5.79, 8.95, 12.46], [4.36, 7.98, 1.4], [12.02, 13.02, 6.43], [13.36, 9.2, 12.61], [9.68, 8.53, 6.91], [10.26, 10.71, 14.4], [5.58, 13.56, 8.22], [5.29, 8.83, 7.1], [5.56, 12.89, 12.17], [12.22, 13.32, 2.55], [1.61, 5.21, 11.99], [3.63, 1.26, 3.03], [2.7, 10.87, 13.7], [2.51, 1.81, 13.29], [13.48, 2.92, 13.1], [11.27, 2.27, 1.69], [9.18, 14.03, 8.95], [12.44, 4.92, 3.55], [14.24, 7.45, 8.98], [5.44, 4.44, 12.4], [8.76, 2.82, 13.99], [14.46, 11.31, 9.18], [5.64, 1.11, 14.71], [2.23, 14.16, 10.01], [4.66, 12.5, 4.22], [1.51, 8.12, 6.02], [6.93, 1.06, 11.14], [8.72, 14.12, 1.47], [9.27, 11.29, 4.02], [2.44, 11.67, 6.68], [11.21, 11.77, 10.68], [7.34, 10.74, 9.44], [13.7, 1.3, 4.85], [7.29, 6.46, 9.25], [3.47, 10.48, 9.89], [9.66, 6.44, 1.57], [3.01, 4.8, 0.69], [2.1, 0.64, 6.66], [4.39, 2.51, 8.89], [7.37, 8.05, 3.67], [6.16, 11.24, 0.86], [10.95, 14.46, 13.55], [9.83, 0.76, 5.13], [3.42, 9.28, 3.09], [14.53, 14.59, 14.62]], "Te": [[12.12, 4.98, 6.09], [0.67, 12.87, 5.22], [13.01, 9.22, 5.31], [13.58, 5.61, 0.42], [7.82, 12.18, 5.88], [8.8, 4.95, 10.63], [11.29, 6.81, 14.35], [0.7, 5.72, 5.74], [7.53, 6.26, 0.13], [13.11, 6.42, 11.0], [11.44, 8.37, 3.18], [14.15, 11.5, 13.39], [14.65, 10.76, 3.7], [5.73, 14.72, 3.59], [0.03, 3.29, 9.15], [2.16, 7.61, 12.67], [6.12, 4.7, 1.95], [7.85, 2.94, 3.05], [2.46, 12.61, 0.79], [8.41, 12.03, 13.19], [0.26, 7.46, 1.96], [3.09, 2.44, 5.21], [12.21, 4.23, 9.57], [9.41, 4.32, 6.35], [6.58, 2.69, 7.59], [10.45, 1.37, 9.54]]}}, "density": {"method": "The volume that VASP's r²SCAN+rVV10 gave after the learned potential's quench.", "known_error": "It was about 4% under the measured density in 32 chalcogenide glasses and films.", "g_per_cm3": 4.63}, "thermal_conductivity": {"method": "Calculated by the harmonic theory of Allen and Feldman, in r²SCAN+rVV10 without spin, by our plane-wave PAW DFT code. That relaxed the cell's atoms again at its volume, to 0.003 eV/Å, and found its force constants by perturbation theory, at 300 eV and Γ. They were interpolated to 4×4×4 wavevectors, with the long-ranged forces of the Born charges. A mode's diffusivity sums its couplings to the others by the heat flux, and we gave that sum's delta function a Gaussian's standard deviation of 0.35 meV, which is four spacings of the lower half of the modes. The modes have Bose–Einstein statistics, and the structure is frozen at every temperature. Anharmonicity, the long free paths of sound waves, any electrons' heat and a film's interfaces are left out.", "known_error": "It usually reads low, and it failed its check on changes. For about 35 chalcogenide glasses and films at room temperature, it gave a median of about 0.75 of the measured value, and 0.6 to 1.15 for eight in ten. Most bulk selenides read about 0.7, as did Ge₂Sb₂Te₅, the best-measured film, while one laboratory's films and two Te-rich glasses mostly read high. It followed the changes among bulk Ge–Ga–Se glasses, but among like tellurides it did worse than assuming none. Other temperatures are unchecked, and many such glasses soften or crystallise below 600 K.", "at_300_k_w_per_m_k": 0.126, "along_x_y_and_z_at_300_k_w_per_m_k": [0.171, 0.107, 0.0997], "by_temperature_w_per_m_k": {"100 K": 0.115, "150 K": 0.121, "200 K": 0.124, "250 K": 0.125, "300 K": 0.126, "400 K": 0.127, "500 K": 0.127, "600 K": 0.127}}, "dielectric_response": {"method": "Perturbation theory in r²SCAN+rVV10 by our DFT code, on one shifted k-point, with the ions' part from the harmonic modes at Γ. One soft mode can dominate that part in a cell.", "known_error": "These weren't checked against measurements, and defect levels in a quenched cell's gap can inflate them. In 99 chalcogenide cells the electronic constant was a median 6% above that of a method in VASP, and the static one 9%.", "electronic_dielectric_constant": 7.98, "static_dielectric_constant": 10.2, "mean_born_charges_e": {"Ge": 2.37, "Se": -1.16, "Te": 0.04}}, "run_times": ["r²SCAN+rVV10 relaxation, perturbation theory with a field and Allen–Feldman sums in our DFT code (100 atoms): 1,170 s on 16 vCPUs (AMD EPYC)."]}